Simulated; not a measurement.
{"property": "adsorption energy", "adsorbate": "Ti(OMe)4", "adsorbate_name": "tetramethoxotitanium", "adsorbate_formula": "C4H12O4Ti", "surface": "α-quartz SiO₂(0001) with 9.7 geminal silanols per nm²", "series": ["Adsorption of compounds of Ti on α-quartz SiO₂(0001) with 9.7 geminal silanols per nm², changing the ligands", "Adsorption of Ti(OMe)4 on hydroxylated SiO₂, changing its form and face"], "definition": "The energy of the slab with one adsorbate, less those of the relaxed clean slab and the free adsorbate, so that a negative one means binding. It has no zero-point, thermal or spin–orbit term.", "method": "Plane-wave PAW DFT, with a dipole correction and Gaussian smearing of 0.01 eV, extrapolated to none. r²SCAN+rVV10 relaxed the slabs at a cutoff of 570 eV with the Γ point. rev-vdW-DF2, RPBE-D3, HSE06-D3 and ωB97M-V are self-consistent single points on those structures, at 510 eV (570 for ωB97M-V). D3 is the dftd3 library's, with zero damping for RPBE and Becke–Johnson damping for HSE06. The free adsorbate is in a box, at Γ, relaxed from a conformer that the learned potential OrbMol chose. The DFT code's cutoffs are the middle of a smooth edge, and its single points have its search for lower electronic states. The slab's runs have no spin, and that with the adsorbate was tested for a magnetic state.", "slab": "The slab was cut from the bulk crystal, with five planes of Si. Its lowest layers are held at the bulk's places, and their cut bonds are capped with OH. Its top was annealed with the learned potential PET-MAD-S 1.6, and r²SCAN+rVV10 then chose among several forms. Its cell has 35 Si, 84 O and 28 H, and one adsorbate on one side, which is 0.70 per nm².", "search": "The learned potential PET-MAD with D3 and another learned potential proposed poses from 240 starts and 48 further moves. DFT took a few steps in 10 trials, and went on to relax 5. The search was for the whole molecule, and didn't look for its reactions, whose products may lie much lower. Starts were put in contact, so a barrier may lie between the gas and a structure here.", "known_errors": "Against 14 measured energies of small molecules on hydroxylated silica, r²SCAN+rVV10 failed our check. It missed them by 0.51 eV on average (95% of their mean), mostly binding too strongly, and changes between like cases by 0.30 eV (326%). The other methods' errors in the energies were 83% in rev-vdW-DF2, 78% in RPBE-D3, 101% in HSE06-D3 and 93% in ωB97M-V. All but one of those cases set a powder against the best site of a small patch of glass, which has deep hollows and strained Si. They leave out additions across a Si–O bond, by a rule made after the first results. On quartz, the one crystal, r²SCAN+rVV10's error was 5%. None of those adsorbates had Ti. In 76 adsorptions of molecules on silicon and, less often, its oxide and nitride, mostly weak ones, the mean differences from our values corrected to CCSD(T) were 8% (0.05 eV) for r²SCAN+rVV10, 10% for rev-vdW-DF2, 12% for ωB97M-V, 15% for RPBE-D3 and 17% for HSE06-D3. In 70 random cases, two searches that were at least as thorough as this one differed by over 0.05 eV in five (by up to 1.2 eV, or about 50%), and in a sixth only one of them found a minimum with the molecule whole. So a lower structure is missed in a few per cent or more. In 25 cases, 1.3 to 2 times the area moved the energy by 0.02 eV on average (1%), and 0.19 at most. In 27 cases on nine crystalline faces, a slab half as thick again moved it by 0.01 eV on average (1%) and 0.08 at most, but on rutile TiO₂(110) the thickness moved it by up to 0.3 eV (12%).", "notes": ["The energies count from a single molecule, but its vapour can be largely dimers or larger clusters, from which it would bind less strongly."], "adsorption_energy_eV": {"r²SCAN+rVV10": -1.05, "rev-vdW-DF2": -0.81, "RPBE-D3": -0.73, "HSE06-D3": -0.96, "ωB97M-V": -0.99}, "agreement": "The 5 functionals agree on the sign. They span 0.32 eV, or 30% of r²SCAN+rVV10's value.", "log10_of_the_desorption_rate_per_s": {"about": "Only an estimate, which takes the binding energy for the barrier. Its prefactor of 1e16 per second is assumed, and could be off by two or three powers of ten. Each 0.1 eV of error in the energy is about another, and r²SCAN+rVV10 mostly binds too strongly, so the true rate is probably higher, and may lie outside the range. A reaction may come first.", "150 °C": {"r²SCAN+rVV10": 3, "range_over_the_functionals": [3, 7]}, "300 °C": {"r²SCAN+rVV10": 7, "range_over_the_functionals": [7, 10]}}, "in_r²SCAN+rVV10": {"geometry": {"about": "A bond here is a distance within 0.4 Å of the sum of two covalent radii, or 0.3 Å with H.", "binding": "Its Ti is bonded to 1 O of the surface. It accepts 1 hydrogen bond.", "bonds_to_the_surface": {"adsorbate Ti (which had bonds to 4 O) to surface O (which had bonds to 1 H and 1 Si)": {"ang": [2.34], "bond_index_ICOBI": [0.17]}}, "hydrogen_bonds_ang": [{"surface O–H···O": 1.6}], "height_of_its_lowest_O_over_the_outermost_O_ang": 1.72, "its_most_changed_bonds_free_and_adsorbed_ang": {"Ti–O": [[1.804, 1.881], [1.804, 1.822], [1.804, 1.808], [1.804, 1.801]], "C–O": [[1.401, 1.414], [1.401, 1.409], [1.401, 1.397], [1.401, 1.402]]}, "largest_move_in_the_slab_but_for_H_ang": {"O": 0.49}, "shortest_distance_to_its_periodic_images_ang": 6.18}, "parts_of_the_energy_eV": {"straining_the_slab": 0.33, "straining_the_adsorbate": 0.34, "between_its_periodic_images_without_the_slab": 0.0, "joining_the_two_in_those_shapes": -1.72}, "rVV10's_term_within_the_whole_eV": -0.48, "bader_charges_e": {"net_on_the_adsorbate's_atoms": 0.03, "at_its_closest_bonds_before_and_after": {"adsorbate Ti (which had bonds to 4 O)": [2.26, 2.28], "surface O (which had bonds to 1 H and 1 Si)": [-1.5, -1.5]}}, "dipole_of_the_free_adsorbate_debye": 0.04, "shift_of_the_vacuum_level_on_adsorption_eV": -0.42, "other_relaxed_structures": [{"binding": "No atom of it is within bonding distance of the surface. It accepts 1 hydrogen bond.", "energy_from_the_same_zero_eV": -0.72}], "structure": {"about": "In Å, from the slab's nearest atom, with z along the outward normal.", "cell_ang": [[12.878, 0.0, 0.0], [-6.439, 11.153, 0.0], [0.0, 0.0, 33.0]], "adsorbate": ["Ti -2.34 0.18 1.51", "C -1.73 3.07 1.62", "O -2.07 1.89 0.94", "H -0.78 3.46 1.25", "H -2.50 3.83 1.46", "H -1.63 2.89 2.70", "C -2.44 0.06 4.48", "O -1.85 0.32 3.24", "H -1.81 -0.63 5.06", "H -3.43 -0.39 4.36", "H -2.54 0.99 5.05", "C -5.31 -0.62 1.34", "O -3.98 -0.52 1.77", "H -5.41 -0.29 0.29", "H -5.96 0.01 1.95", "H -5.65 -1.65 1.41", "C -0.28 -1.96 1.59", "O -0.95 -0.93 0.89", "H -0.77 -2.92 1.40", "H -0.29 -1.77 2.67", "H 0.76 -2.03 1.26"], "nearest_atoms_of_the_slab": ["H 0.00 0.00 0.00", "O -2.96 0.00 -0.74", "H 1.72 -2.57 -0.89", "O 0.64 0.49 -0.59", "H -5.31 2.06 -0.86", "H -3.16 -0.95 -0.90", "O -5.72 -1.11 -2.21", "H -1.49 5.08 -0.73", "H -7.60 0.67 -0.86", "H -3.89 3.87 -0.83", "O -0.54 5.28 -0.73", "O 2.15 -1.71 -1.07", "O -3.47 4.75 -0.97", "H 0.75 2.22 -0.75", "O -7.90 -1.12 -0.71", "H -4.29 -2.88 -0.77", "H 0.35 -4.44 -0.74", "O -7.20 1.55 -1.04", "O 1.12 3.12 -0.95", "O -4.36 2.27 -0.84", "O -6.23 -3.27 -1.02", "Si -3.40 1.25 -1.68", "O 1.31 -4.27 -0.73", "Si -6.97 -2.01 -1.73", "O -2.07 2.02 -2.19", "O -1.67 -4.81 -0.95", "Si 0.38 4.34 -1.71", "O -3.34 -2.65 -0.78"]}}, "orbital_levels_from_the_vacuum_eV": {"about": "A thin slab's edges differ from a thick crystal's, and may be those of either face. An empty level within 1.2 eV of the vacuum is left out.", "r²SCAN+rVV10": {"clean_slab_over_the_whole_zone": {"highest_filled": -8.37, "lowest_empty": -1.91}, "free_adsorbate": {"highest_filled": -6.44, "lowest_empty": -1.54}, "with_the_adsorbate_on_the_mesh": {"highest_filled": -6.5, "lowest_empty": -2.0, "shares_of_those_on_the_adsorbate": [0.97, 0.97]}}, "HSE06": {"clean_slab_over_the_whole_zone": {"highest_filled": -9.29, "lowest_empty": -1.64}, "free_adsorbate": {"highest_filled": -7.28}, "with_the_adsorbate_on_the_mesh": {"highest_filled": -7.31, "lowest_empty": -1.49, "shares_of_those_on_the_adsorbate": [0.97, 0.95]}}}, "runs_below": "They are those on the slab with its adsorbate, and any that ran out of memory. The references' had like inputs, and are left out with their warnings. The first steps were stopped after six on purpose, which the DFT code can call a failure.", "run_times": ["run in the DFT code that needed more memory, 5 runs: 54 to 434 s each on 8 vCPUs (AMD EPYC, Intel Xeon).", "relaxations with a learned potential, and not DFT (168 atoms): 55 s on one shared H100.", "search for poses with the learned potential PET-MAD-S 1.6.0 and D3 (168 atoms): 2,201 s on 16 vCPUs (AMD EPYC).", "r²SCAN+rVV10 first steps from several poses in the DFT code, 3 runs (168 atoms): 170 to 374 s each on 8 vCPUs (AMD EPYC).", "r²SCAN+rVV10 relaxation, 5 runs (168 atoms): 77 to 527 s each on 8 vCPUs (AMD EPYC, Intel Xeon).", "r²SCAN+rVV10 single point, 3 runs (168 atoms): 130 to 226 s each on 16 vCPUs (Intel Xeon).", "rev-vdW-DF2 and RPBE single points (168 atoms): 51 s on 8 vCPUs (AMD EPYC).", "HSE06 single point (168 atoms): 323 s on 8 vCPUs (AMD EPYC).", "ωB97M-V single point (168 atoms): 3,894 s on 16 vCPUs (Intel Xeon)."]}